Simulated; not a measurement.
{"formula": "CuAuGa2O4", "space_group": "P-6m2", "property": "lattice thermal conductivity", "of": {"temperature_K": 600}, "method": {"name": "the phonons' Boltzmann equation with three-phonon, four-phonon and isotope scattering, and wave-like tunnelling between branches, on forces from r²SCAN", "program": "The DFT code, phono3py 4.13 and FourPhonon 1.3, with our own scripts for the force constants", "known_error": "In our test of r²SCAN near 300 K on 7 crystals with such strongly damped phonons, it was typically a factor of 1.4 from the measured value, and mostly too low."}, "notes": ["Cu and Au are ordered here on sites with like surroundings, over which a real sample may mix them at random. The conductivity is the ordered model's. Scattering by disorder is left out, so the disordered alloy's may be several times lower, above all where it mixes unlike masses.", "The conductivity is a mean over directions, for the perfect lattice as it is at 0 K, whether or not that survives to this temperature.", "The force constants were fitted to the forces in 108 randomly displaced supercells, with Born charges found by perturbation theory with r²SCAN.", "The strongest bonds set the cubic forces' share, which says little of a loosely held atom.", "The carriers' medians are weighted by the heat that each mode carries, and that of the free path needn't be the product of the other two. These medians follow whichever modes still carry the heat, so more scattering can raise them.", "Branches are counted from the lowest at each wavevector.", "The phonons' mesh has 1,445 wavevectors, and a listed mode's share of the heat is that of all its equivalent wavevectors together. The modes nearest Γ also stand for the longer waves that the mesh misses, so their shares, and those of the lowest frequencies, depend on the mesh. The four-phonon rates are sampled at random, so the lifetime and share of a mode that is scattered mostly that way can be far off.", "Tunnelling between branches is in the conductivity, and is left out of the shares of the heat and of the medians.", "An element's sites are numbered in the order in which the structure lists them.", "Wavevectors q are in the reciprocal axes of the conventional cell.", "The values leave out spin–orbit coupling.", "The remaining notes are on the crystal's structure and ground state.", "r²SCAN binds monovalent Cu in oxides too weakly against divalent Cu and the metal, by about 0.1 eV for each Cu atom in our test against measurement. So it makes Cu₂O unstable against CuO and Cu, though the real one is stable.", "r²SCAN puts Cu's and Ag's filled d levels too high, so such a compound's gap is typically 0.8 to 1.5 eV too narrow, and can close."], "caution": "Some of these results are doubtful; see the notes after them.", "structure": {"cell": {"a": 2.986, "c": 11.879}, "sites": [["Cu", "1a", 0, 0, 0], ["Au", "1d", "1/3", "2/3", 0.5], ["Ga", "2i", "2/3", "1/3", 0.2402], ["O", "2g", 0, 0, 0.1556], ["O", "2h", "1/3", "2/3", 0.3236]], "relaxed_in": "r²SCAN", "starting_structure": "a calculated one from the Open Quantum Materials Database"}, "values": {"conductivity_W_per_m_K": 8.7, "conductivity_by_axis_W_per_m_K": {"a": 8.3, "b": 8.3, "c": 9.3}, "isotopically_pure_conductivity_W_per_m_K": 8.7, "conductivity_in_100_nm_grains_W_per_m_K": 5.7, "conductivity_by_axis_within_one_100_nm_grain_W_per_m_K": {"a": 6.0, "b": 6.0, "c": 5.0}, "frequency_below_which_heat_is_carried_in_100_nm_grains_cm-1": {"50%": 106, "90%": 304}, "percent_of_heat_by_the_lowest_three_branches_in_100_nm_grains": 33, "lattice_thermal_diffusivity_mm2_per_s": 2.6, "isochoric_heat_capacity_MJ_per_m3_K": 3.37, "heat_carriers": {"median_free_path_nm": 32, "median_speed_km_per_s": 2.9, "median_lifetime_ps": 12, "percent_of_heat_capacity_that_carries_half_the_heat": 0.94}, "frequency_below_which_heat_is_carried_cm-1": {"50%": 67, "90%": 235}, "percent_of_heat_by_frequency_cm-1": {"0 to 50": 39, "50 to 100": 25, "100 to 150": 13, "150 to 200": 10, "200 to 250": 5, "250 to 300": 2, "300 to 350": 2, "over 350": 5}, "percent_of_heat_by_branch": {"1": 19, "2": 17, "3": 15, "4": 6, "5": 8, "6": 5, "7 to 24": 31}, "modes_that_carry_the_most_heat": [{"branch": 1, "at": "q = (1/17, 0, 0)", "equivalent_wavevectors": 6, "frequency_cm-1": 14, "speed_km_per_s": 2.0, "lifetime_ps": 420, "percent_of_heat": 7.4}, {"branch": 3, "at": "q = (1/17, 0, 1/5)", "equivalent_wavevectors": 12, "frequency_cm-1": 49, "speed_km_per_s": 4.9, "lifetime_ps": 28, "percent_of_heat": 4.8}, {"branch": 3, "at": "q = (0, 0, 1/5)", "equivalent_wavevectors": 2, "frequency_cm-1": 43, "speed_km_per_s": 7.5, "lifetime_ps": 71, "percent_of_heat": 4.3}, {"branch": 2, "at": "q = (2/17, 0, 1/5)", "equivalent_wavevectors": 12, "frequency_cm-1": 46, "speed_km_per_s": 4.0, "lifetime_ps": 30, "percent_of_heat": 2.6}, {"branch": 5, "at": "q = (1/17, 0, 2/5)", "equivalent_wavevectors": 12, "frequency_cm-1": 85, "speed_km_per_s": 5.7, "lifetime_ps": 13, "percent_of_heat": 2.3}, {"branch": 1, "at": "q = (0, 0, 1/5)", "equivalent_wavevectors": 2, "frequency_cm-1": 10, "speed_km_per_s": 1.8, "lifetime_ps": 570, "percent_of_heat": 2.0}, {"branch": 2, "at": "q = (0, 0, 1/5)", "equivalent_wavevectors": 2, "frequency_cm-1": 10, "speed_km_per_s": 1.8, "lifetime_ps": 570, "percent_of_heat": 2.0}, {"branch": 2, "at": "q = (1/17, 1/17, 1/5)", "equivalent_wavevectors": 12, "frequency_cm-1": 43, "speed_km_per_s": 4.1, "lifetime_ps": 20, "percent_of_heat": 1.9}], "heat_capacity_weighted_anharmonic_linewidth_percent_of_frequency": 4.3, "that_linewidth_without_four_phonon_scattering_percent": 2.7, "cubic_forces_at_classical_thermal_displacements_percent_of_harmonic": 23, "four_phonon_percent_of_heat_carrying_phonons_scattering": 15, "tunnelling_percent_of_conductivity": 4}, "ground_state": {"method": "r²SCAN", "program": "dft", "energy_above_hull_meV_per_atom": 77, "magnetic_order": "none"}, "notes_on_the_results": {"notes": ["The conductivity would be 26% higher without four-phonon scattering, and unchanged in the relaxation-time approximation.", "Our own correction for the longest sound waves, which phono3py's mesh samples poorly, gives 10% of the conductivity.", "The grains' walls are taken to scatter every phonon. The conductivity in grains includes 0.34 W/(m K) of tunnelling, which was calculated again with the walls' scattering added to the modes' widths. The values by axis within one grain include tunnelling.", "Tunnelling isn't calculated again for the mean values without four-phonon scattering and with one isotope of each element, but is held at 0.33 W/(m K).", "By the fitted force constants, the lowest optical mode at Γ is 52 cm⁻¹, moving the atoms mostly perpendicular to c, with 72% of its kinetic energy on Ga and 28% on O (14% on O2 and 14% on O1); and the lowest mode of the waves that double the cell, at A, is 23 cm⁻¹, moving the atoms mostly perpendicular to c, with 60% of its kinetic energy on Au, 28% on Ga and 12% on O. Under 40 cm⁻¹ the fit can be off by tens of cm⁻¹, and can hide a weak instability. A mode can be low because its atoms are heavy, so these shares needn't show which atom is held most loosely.", "At 600 K its phonons are strongly damped. Heat then also shifts their frequencies, which is left out, and can change the value by a third or more.", "A separate calculation of its harmonic spectrum, by frozen waves, found no imaginary mode at its own wavevectors."]}, "run_times": {"this_property": ["Drawing of randomly displaced supercells: 1 s on 4 vCPUs (AMD EPYC).", "r²SCAN single point, 56 runs: from 9 s (40 atoms, 16 k-points) to 24 s (40 atoms, 24 k-points) on 16 vCPUs, summing to 12 min.", "r²SCAN single point, 56 runs: from 14 s (24 atoms, 24 k-points) to 34 s (32 atoms, 24 k-points) on 4 vCPUs (AMD EPYC), summing to 22 min.", "r²SCAN DFPT permittivity and Born charges with their ground state (8 atoms, 243 k-points, further k-points of its own for the field's response): 24 s on 4 vCPUs (AMD EPYC).", "phono3py and FourPhonon, phonon Boltzmann transport with three-phonon scattering and randomly sampled four-phonon processes, after a fit of force constants to given forces (8 atoms, 1,445 three-phonon q-points): 4.9 min on 16 vCPUs (AMD EPYC).", "Together these used 5.9 vCPU-hours."]}}